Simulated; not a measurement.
{"formula": "CrF5", "space_group": "Pbcm", "property": "Bader charges", "method": {"name": "r²SCAN+U+rVV10 (U = 1 eV on Cr), with Bader's analysis of the density", "program": "our DFT code", "known_error": "In our tests on over 100 crystals, our DFT code's and VASP's mean charges of an element differed by 0.01 e in the median, and by about 0.3 e at most, in perchlorates, where our DFT code's match a calculation with all the electrons."}, "notes": ["Sites are numbered by element in the order of the structure's list, and are given only where an element's atoms differ by 0.05 e or more.", "A Bader charge is not an oxidation state: in a salt it's usually smaller, and in an alloy it also counts how the atoms share the space.", "Our own script averages the atoms' charges, and gives any maximum of the density on a bond between two like atoms of a non-metal or metalloid to those atoms.", "The remaining notes are on the crystal's structure and ground state.", "In our tests on five chlorides and bromides, the gap in r²SCAN with a U was up to 1.5 eV too narrow. We have tested no fluoride, whose gap may be several eV too narrow.", "r²SCAN+U+rVV10 can choose the wrong magnetic order, or give one to a crystal that really has none."], "structure": {"cell": {"a": 7.473, "b": 7.51, "c": 5.499}, "sites": [["Cr", "4d", 0.2409, 0.0886, 0.25], ["F", "4c", 0.1511, 0.25, 0], ["F", "4d", 0.0243, 0.0217, 0.25], ["F", "4d", 0.4196, 0.2277, 0.25], ["F", "8e", 0.3141, 0.5506, 0.5253]], "relaxed_in": "r²SCAN+U+rVV10 (U = 1 eV on Cr)", "starting_structure": "a calculated one from the Materials Project"}, "values": {"mean_charges_e": {"Cr": 2.47, "F": -0.49}, "charges_of_unlike_sites_e": {"F1": -0.65, "F2": -0.44, "F3": -0.44, "F4": -0.47}, "mean_basin_volumes_Å3": {"Cr": 5.9, "F": 13.8}}, "ground_state": {"method": "r²SCAN+U+rVV10", "program": "our DFT code", "energy_above_hull_meV_per_atom": 0, "magnetic_order": "antiferromagnetic"}, "notes_on_the_results": {"notes": ["The basins leave out 3% of the cell, where the density is under 0.001 electrons per bohr³."]}, "run_times": {"this_property": ["Our DFT code, r²SCAN+U+rVV10 single point with Bader charges (24 atoms, 128 k-points, spin-polarised): 62 s on 16 vCPUs (Intel Xeon)."]}}